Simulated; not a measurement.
{"title": "Electromigration barriers: the Hf vacancy on Al3Hf(112)", "crystal": {"formula": "Al3Hf", "structure": "D022", "space group": "I4/mmm (139)", "r²SCAN conventional cell's edges in Å, and its angles": [3.922, 3.922, 8.856, 90.0, 90.0, 90.0]}, "face": "A bare cut whose top atoms have shifted to the lowest form that was found within its own cell, 0.02 J/m² under the relaxed ideal cut in r²SCAN. The learned potentials PET-MAD and PET-OMat proposed such forms, and DFT relaxed their lowest few. Such a form can have a whole layer shifted, or two atoms exchanged. There was no search for a wider reconstruction or for segregation. It has Al outermost. The face was chosen before that search, among relaxed ideal cuts. Of the 5 densest lattice planes that were compared, this had the lowest r²SCAN surface energy, as the mean of a cut's two sides.", "method": "Plane-wave PAW DFT, in a periodic slab of 160 atoms, 9.4 Å thick, with its lowest layers held, about 15 Å of vacuum and a dipole correction, at the perfect crystal's lattice at 0 K, with no spin–orbit coupling or zero-point energy. The learned potential PET-MAD proposed the starting structures, and gives none of the values. Structures and vibrations are r²SCAN's, without spin, with 0.25 eV of Gaussian smearing and k-points about 0.21 Å⁻¹ apart. Energies are single points on an interpolated mesh that is twice as fine, extrapolated from 0.15 eV of smearing to none, each with a search for lower electronic and magnetic states at 0.30 Å⁻¹. PBEsol and RPBE take those structures, scaled to their own volumes of the crystal. The smooth cutoff's middle is 360 eV in r²SCAN and 360 eV in the others. In our usual cell, of 80 sites, the defect came too near its own image, so the whole search was repeated in this wider one. Forms or routes that had seemed lower in a narrower cell were then tried in this one by DFT, where they fitted. The runs below include every cell's, and our tests of size began from the usual cells. The chemical potentials come from a bulk cell of 108 sites. The vibrations of the saddle of hop 5 were run separately, in 18 minutes on an H100, and aren't among its listed runs.", "lab_check": "This method missed its lab check. The main method differed from 11 measured barriers of a metal's own adatom, on faces of Al, Cu, Ir, Rh and W, by 22% on average (9 too high), and gave no value for 1 more. Our limit for passing is 20%. Vacancies, formation energies and compounds' faces are unchecked.", "our_tests": "In r²SCAN, on pure metals, larger slabs moved 47 defects' easiest barriers on average by 5% of their mean size (0.29 eV at most, and 8 by over 10%), their formation energies by 10% (0.22 eV, and 22), and 39 activation energies by 4% (0.28 eV, and 7). Denser k-points moved barriers and activation energies by under 1% on average, and δD's prefactor by up to twofold. Compounds' faces weren't tested so. A search can miss a lower form or route. ", "about": "As this defect travels it carries 1 Hf atom the other way. A migration barrier is the highest saddle of the lowest route found on which the defect advances without end, over the lowest form that has the same atoms, which needn't lie on that route. How much it carries depends on its number too, so the activation energy adds its formation energy, with atoms taken from or given to the bulk. That is an effective energy at 300 °C, with the chemical potentials that the bulk's single defects set at the exact composition. δD is its number per area in equilibrium, with its vibrations' entropy, times its diffusion coefficient and an atom's volume, on a terrace with no steps or thermal expansion. Neither δD nor the activation energy is given where it forms for under 0.15 eV in this slab, since a face with so cheap a defect wouldn't stay in this form. Rates are from classical harmonic transition-state theory, with the forms in equilibrium with each other, and are poor for barriers under about 0.15 eV. All methods use r²SCAN's vibrations of all the free atoms, in which any mode under 0.6 THz counts as that, but for a saddle's unstable one. Diffusion is that of a walk on the listed hops. A hop with no prefactor of its own takes that of r²SCAN's limiting one, and a form with no vibrations of its own takes the entropy of r²SCAN's lowest. The walk's count of parallel paths can be threefold off. The temperatures stand for a working chip, an accelerated test and the hottest step in making its wiring, at zero pressure. The current's force isn't calculated here. Lengths are in Å, volumes in Å³, charges in e and moments in μB. Bader charges are rough, and are left out where the program found their basins unstable.", "search": {"about": "The potential tried hops of near atoms of either element into an empty site, and of two in a chain where one alone fell back. The defect had to stay within about 5 Å across, with at most three further misplaced atoms or empty sites, and no deeper than 1.6 Å. It sought no saddle over 7 eV. r²SCAN screened the likely hops by single points, and refined the lowest routes by climbing-image elastic bands.", "on the potential": {"forms": 7, "elastic bands": 125}, "in r²SCAN": {"single points": 3, "relaxations": 6, "elastic bands": 12}}, "effective formation energy of its lowest form, eV": {"r²SCAN": 0.27, "PBEsol": 0.05, "RPBE": 0.09, "spread": "0.22 eV, or 161% of their mean size"}, "supercell": [[10.4496, -11.093, 0.0], [10.4496, 11.093, 0.0], [0.0, 0.0, 24.0]], "top layers of the clean face, in r²SCAN": {"Al": {}, "Hf": {}}, "forms, with energies over each method's lowest": [{"form": 1, "energy, eV": {"r²SCAN": 0.0, "PBEsol": 0.0, "RPBE": 0.0}, "in r²SCAN": {"parts": [{"part": "Hf vacancy", "site's depth under the top": 0.5, "neighbours": {"Al": "1 at 2.24, 2 at 2.67, 2 at 2.76, 2 at 2.98, 2 at 3.20"}, "neighbours in the perfect cell": {"Al": "1 at 2.76, 2 at 2.79, 2 at 2.83, 2 at 2.89, 2 at 2.99"}}], "structure": {"elements, in order": "Al48Hf16Al72Hf23", "positions": [[4.5616, 2.7733, 6.5], [1.9492, 1.3866, 6.5], [12.3988, -6.9331, 6.5], [0.8088, 0.0, 8.8504], [13.8708, -6.9331, 8.8504], [3.4212, 1.3866, 8.8504], [9.7864, -2.7733, 6.5], [7.174, -4.1599, 6.5], [7.174, -1.3866, 6.5], [6.0336, -5.5465, 8.8504], [8.646, -1.3866, 8.8504], [8.646, -4.1599, 8.8504], [9.7864, 2.7733, 6.5], [7.174, 1.3866, 6.5], [7.174, 4.1599, 6.5], [6.0336, 0.0, 8.8504], [8.646, 4.1599, 8.8504], [8.646, 1.3866, 8.8504], [9.7864, 8.3198, 6.5], [7.174, 6.9331, 6.5], [17.6237, -1.3866, 6.5], [6.0336, 5.5465, 8.8504], [19.0957, -1.3866, 8.8504], [8.646, 6.9331, 8.8504], [15.0112, -2.7733, 6.5], [12.3988, -4.1599, 6.5], [12.3988, -1.3866, 6.5], [11.2584, -5.5465, 8.8504], [13.8708, -1.3866, 8.8504], [13.8708, -4.1599, 8.8504], [15.0112, 2.7733, 6.5], [12.3988, 1.3866, 6.5], [12.3988, 4.1599, 6.5], [11.2584, 0.0, 8.8504], [13.8708, 4.1599, 8.8504], [13.8708, 1.3866, 8.8504], [4.5616, -2.7733, 6.5], [12.3988, 6.9331, 6.5], [1.9492, -1.3866, 6.5], [11.2584, 5.5465, 8.8504], [3.4212, -1.3866, 8.8504], [13.8708, 6.9331, 8.8504], [9.7864, -8.3198, 6.5], [17.6237, 1.3866, 6.5], [7.174, -6.9331, 6.5], [16.4833, 0.0, 8.8504], [8.646, -6.9331, 8.8504], [19.0957, 1.3866, 8.8504], [4.5616, 0.0, 6.5], [11.2584, -8.3198, 8.8504], [9.7864, -5.5465, 6.5], [6.0336, -2.7733, 8.8504], [9.7864, 0.0, 6.5], [6.0336, 2.7733, 8.8504], [9.7864, 5.5465, 6.5], [16.4833, -2.7733, 8.8504], [15.0112, -5.5465, 6.5], [11.2584, -2.7733, 8.8504], [15.0112, 0.0, 6.5], [11.2584, 2.7733, 8.8504], [15.0112, 5.5465, 6.5], [11.2584, 8.3198, 8.8504], [20.2361, 0.0, 6.5], [16.4833, 2.7733, 8.8504], [12.7419, -8.3314, 11.177], [4.9044, 1.4035, 11.1506], [4.9008, 4.1424, 11.1526], [4.2062, -0.0003, 13.3869], [11.6516, -7.086, 13.4576], [11.6007, -9.689, 13.4251], [10.3033, -9.7544, 15.7164], [4.9602, -1.3229, 15.765], [12.6306, -8.3091, 15.9498], [7.5279, -2.7822, 11.1838], [10.1192, -4.1466, 11.1529], [10.1234, -1.4059, 11.1581], [9.4837, -5.5517, 13.3878], [6.4036, -1.4858, 13.4526], [6.4056, -4.0733, 13.462], [4.9432, -4.2212, 15.7687], [10.2621, -6.884, 15.7585], [7.2712, -2.8014, 15.9174], [7.5279, 2.7817, 11.1837], [10.1235, 1.4056, 11.1582], [10.1192, 4.1464, 11.1528], [9.4564, -0.0003, 13.3976], [6.4056, 4.0728, 13.4619], [6.4038, 1.4852, 13.4526], [4.9606, 1.3223, 15.7647], [10.193, -1.3317, 15.7628], [7.2717, 2.8006, 15.9175], [17.9859, -2.7583, 11.1811], [10.1209, 6.9686, 11.1535], [10.1043, 9.7238, 11.1929], [9.4836, 5.5513, 13.3877], [16.9027, -1.3894, 13.5217], [16.8218, -4.0169, 13.4413], [15.3592, -4.2454, 15.7609], [10.2074, 4.2308, 15.774], [17.5155, -2.6809, 15.7832], [12.7525, -2.7749, 11.1693], [15.3431, -4.1415, 11.1432], [15.3609, -1.4033, 11.1656], [14.6613, -5.5537, 13.3796], [11.639, -1.498, 13.4655], [11.6444, -4.0567, 13.462], [10.2076, -4.2312, 15.7739], [4.9435, 4.2205, 15.7685], [12.5739, -2.7738, 15.9419], [12.7525, 2.7746, 11.1694], [15.361, 1.4031, 11.1657], [15.3431, 4.1412, 11.1432], [14.6675, -0.0004, 13.4375], [11.6443, 4.0563, 13.4619], [11.6391, 1.4974, 13.4657], [10.1926, 1.331, 15.7629], [15.2272, -1.3607, 15.8558], [12.5732, 2.7732, 15.9414], [12.7418, 8.3311, 11.177], [4.9008, -4.1428, 11.1526], [4.9044, -1.4038, 11.1506], [14.6615, 5.5531, 13.3796], [11.6008, 9.6887, 13.425], [11.6515, 7.0857, 13.4577], [10.2623, 6.8836, 15.7584], [15.3594, 4.2448, 15.7608], [12.6312, 8.3086, 15.9503], [17.9859, 2.7578, 11.1811], [10.1043, -9.7242, 11.1929], [10.1208, -6.9689, 11.1535], [19.4756, -0.0002, 13.6979], [16.8219, 4.0162, 13.4413], [16.9028, 1.3885, 13.5218], [15.2276, 1.3598, 15.8555], [10.3035, 9.7537, 15.7163], [17.5156, 2.6802, 15.7831], [2.312, -0.0001, 11.2533], [3.7291, 2.7673, 13.554], [7.5293, -5.566, 11.2954], [8.9309, -2.7878, 13.6015], [12.8598, 5.5564, 15.4683], [7.5367, -0.0002, 11.2819], [8.931, 2.7874, 13.6014], [2.4021, -0.0003, 15.499], [7.5293, 5.5655, 11.2952], [8.934, 8.2826, 13.62], [12.8598, -5.5568, 15.4685], [12.7468, -5.5546, 11.2835], [14.1642, -2.7796, 13.5441], [7.6457, -5.593, 15.4608], [12.7687, -0.0002, 11.2992], [14.1642, 2.779, 13.5443], [7.6335, -0.0004, 15.476], [12.7468, 5.5543, 11.2835], [3.729, -2.7679, 13.5538], [7.6457, 5.5923, 15.4609], [17.9752, -0.0003, 11.2599], [8.9341, -8.283, 13.62], [12.8249, -0.0004, 15.5053]]}}}, {"form": 2, "energy, eV": {"r²SCAN": 1.4, "PBEsol": 1.25, "RPBE": 1.2}, "in r²SCAN": {"parts": [{"part": "Hf vacancy", "site's depth under the top": 0.5}, {"part": "Al on Hf's site", "site's depth under the top": 0.5}, {"part": "Hf on Al's site", "site's depth under the top": 0.2, "moment": 0.33}], "the parts' distances from each other, from an antisite's lattice site": [5.22, 2.99, 2.89], "other atoms far off any site, with that distance": [["Al", 0.61], ["Al", 0.6]]}}, {"form": 3, "energy, eV": {"r²SCAN": 1.44, "PBEsol": 1.33, "RPBE": 1.29}, "in r²SCAN": {"parts": [{"part": "Al vacancy", "site's depth under the top": 0.2}, {"part": "Al on Hf's site", "site's depth under the top": 0.5}], "the parts' distances from each other, from an antisite's lattice site": [2.99]}}, {"form": 4, "energy, eV": {"r²SCAN": 1.85, "PBEsol": 1.62, "RPBE": 1.58}, "in r²SCAN": {"parts": [{"part": "Hf vacancy", "site's depth under the top": 0.5}, {"part": "Al on Hf's site", "site's depth under the top": 0.5}, {"part": "Hf on Al's site", "site's depth under the top": 0.2}], "the parts' distances from each other, from an antisite's lattice site": [5.22, 2.89, 2.99], "other atoms far off any site, with that distance": [["Al", 0.6]]}}, {"form": 5, "energy, eV": {"r²SCAN": 3.48, "PBEsol": 3.33, "RPBE": 3.02}, "in r²SCAN": {"parts": [{"part": "Hf vacancy", "site's depth under the top": 0.5}, {"part": "Hf vacancy", "site's depth under the top": 0.5}, {"part": "Hf adatom", "height over the top": 1.52, "straight beneath": "no atom", "neighbours": {"Al": "1 at 2.59, 1 at 2.71, 1 at 2.76, 1 at 3.06", "Hf": "1 at 3.09"}}], "the parts' distances from each other": [5.22, 4.36, 5.32], "other atoms far off any site, with that distance": [["Al", 0.66], ["Al", 0.66], ["Al", 0.64], ["Al", 0.64]]}}], "hops, with energies likewise": [{"hop": 1, "from form": 3, "to form": 1, "moves": ["Al goes 3.15 Å, from Hf's site to Al's site"], "saddle, eV": {"r²SCAN": 1.58, "PBEsol": 1.45, "RPBE": 1.37}}, {"hop": 2, "from form": 1, "to form": 2, "moves": ["Hf goes 3.45 Å, from Hf's site to Al's site", "Al goes 3.27 Å, from Al's site to Hf's site", "Al swings aside and back"], "saddle, eV": {"r²SCAN": 2.77, "PBEsol": 2.64, "RPBE": 2.42}}, {"hop": 3, "from form": 1, "to form": 4, "moves": ["Al goes 2.93 Å, from Al's site to Hf's site", "Hf goes 2.85 Å, from Hf's site to Al's site"], "saddle, eV": {"r²SCAN": 3.0, "PBEsol": 2.73, "RPBE": 2.62}}, {"hop": 4, "from form": 3, "to form": 4, "moves": ["Hf goes 2.8 Å, from Hf's site to Al's site"], "saddle, eV": {"r²SCAN": 3.11, "PBEsol": 2.81, "RPBE": 2.73}}, {"hop": 5, "from form": 4, "to form": 5, "moves": ["Al goes 3.17 Å, from Hf's site to Al's site", "Hf goes 2.55 Å, from Al's site to off the sites"], "saddle, eV": {"r²SCAN": 3.91, "PBEsol": 3.81, "RPBE": 3.46}, "r²SCAN Vineyard prefactor from form 1, THz": 35.0}, {"hop": 6, "from form": 2, "to form": 5, "moves": ["Al goes 2.59 Å, from Hf's site to Al's site", "Hf goes 2.5 Å, from Al's site to off the sites"], "saddle, eV": {"r²SCAN": 4.06, "PBEsol": 3.89, "RPBE": 3.56}, "r²SCAN Vineyard prefactor from form 1, THz": 330.0}], "directions": {"along [11-1]": {"the hops in one period of r²SCAN's route, each in some orientation and sense": [6, 5, 3, 2], "limiting hop": {"r²SCAN": 6, "PBEsol": 6, "RPBE": 6}, "migration barrier, eV": {"r²SCAN": 4.06, "PBEsol": 3.89, "RPBE": 3.56, "spread": "0.50 eV, or 13% of their mean size"}, "activation energy, with its formation, eV": {"r²SCAN": 4.33}, "rates": {"r²SCAN unstable mode, i THz": 2.5, "r²SCAN Vineyard prefactor from form 1, in the fixed cell, THz": 330.0, "log10 of the passages over one such saddle each way, per second, over the number of defects in the lowest form": {"100 °C": {"r²SCAN": -40.3, "PBEsol": -38.0, "RPBE": -33.5, "spread": 6.8}, "300 °C": {"r²SCAN": -21.2, "PBEsol": -19.7, "RPBE": -16.8, "spread": 4.4}, "400 °C": {"r²SCAN": -15.9, "PBEsol": -14.6, "RPBE": -12.1, "spread": 3.8}}}, "log10 of the defect's own diffusion coefficient at 300 °C, in cm²/s": {"r²SCAN": -35.6, "PBEsol": -34.4, "RPBE": -31.4}, "log10 of δD, in cm³/s": {"100 °C": {"r²SCAN": -65.6, "spread": 0.0}, "300 °C": {"r²SCAN": -45.3, "spread": 0.0}, "400 °C": {"r²SCAN": -39.7, "spread": 0.0}}, "limiting saddle, in r²SCAN": {"moving atoms": [{"element": "Al", "off the straight line": 0.15, "neighbours": {"Al": "1 at 2.57, 1 at 2.60, 1 at 2.69, 1 at 3.16", "Hf": "1 at 2.69, 1 at 3.05"}}, {"element": "Hf", "off the straight line": 0.25, "neighbours": {"Al": "1 at 2.61, 1 at 2.69, 1 at 2.73, 1 at 2.89"}}], "structure": {"elements, in order": "Al48Hf16Al72Hf23", "positions": [[4.5616, 2.7733, 6.5], [1.9492, 1.3866, 6.5], [12.3988, -6.9331, 6.5], [0.8088, 0.0, 8.8504], [13.8708, -6.9331, 8.8504], [3.4212, 1.3866, 8.8504], [9.7864, -2.7733, 6.5], [7.174, -4.1599, 6.5], [7.174, -1.3866, 6.5], [6.0336, -5.5465, 8.8504], [8.646, -1.3866, 8.8504], [8.646, -4.1599, 8.8504], [9.7864, 2.7733, 6.5], [7.174, 1.3866, 6.5], [7.174, 4.1599, 6.5], [6.0336, 0.0, 8.8504], [8.646, 4.1599, 8.8504], [8.646, 1.3866, 8.8504], [9.7864, 8.3198, 6.5], [7.174, 6.9331, 6.5], [17.6237, -1.3866, 6.5], [6.0336, 5.5465, 8.8504], [19.0957, -1.3866, 8.8504], [8.646, 6.9331, 8.8504], [15.0112, -2.7733, 6.5], [12.3988, -4.1599, 6.5], [12.3988, -1.3866, 6.5], [11.2584, -5.5465, 8.8504], [13.8708, -1.3866, 8.8504], [13.8708, -4.1599, 8.8504], [15.0112, 2.7733, 6.5], [12.3988, 1.3866, 6.5], [12.3988, 4.1599, 6.5], [11.2584, 0.0, 8.8504], [13.8708, 4.1599, 8.8504], [13.8708, 1.3866, 8.8504], [4.5616, -2.7733, 6.5], [12.3988, 6.9331, 6.5], [1.9492, -1.3866, 6.5], [11.2584, 5.5465, 8.8504], [3.4212, -1.3866, 8.8504], [13.8708, 6.9331, 8.8504], [9.7864, -8.3198, 6.5], [17.6237, 1.3866, 6.5], [7.174, -6.9331, 6.5], [16.4833, 0.0, 8.8504], [8.646, -6.9331, 8.8504], [19.0957, 1.3866, 8.8504], [4.5616, 0.0, 6.5], [11.2584, -8.3198, 8.8504], [9.7864, -5.5465, 6.5], [6.0336, -2.7733, 8.8504], [9.7864, 0.0, 6.5], [6.0336, 2.7733, 8.8504], [9.7864, 5.5465, 6.5], [16.4833, -2.7733, 8.8504], [15.0112, -5.5465, 6.5], [11.2584, -2.7733, 8.8504], [15.0112, 0.0, 6.5], [11.2584, 2.7733, 8.8504], [15.0112, 5.5465, 6.5], [11.2584, 8.3198, 8.8504], [20.2361, 0.0, 6.5], [16.4833, 2.7733, 8.8504], [12.7436, -8.3374, 11.2069], [4.864, 1.3686, 11.209], [4.8836, 4.1119, 11.1556], [3.7169, 0.0101, 13.7671], [11.5669, -7.0248, 13.4003], [11.5775, -9.7366, 13.4703], [8.4902, -10.3664, 15.9888], [5.0941, -1.3269, 15.7265], [11.8194, -8.4561, 15.7817], [7.5035, -2.7691, 11.1803], [10.1123, -4.1531, 11.1637], [10.1288, -1.3994, 11.1447], [9.25, -5.487, 13.4019], [6.3526, -1.4303, 13.4289], [6.4981, -4.0748, 13.534], [5.0258, -4.1734, 15.78], [10.2642, -6.4479, 15.5943], [7.4346, -2.7937, 15.9889], [7.498, 2.7624, 11.1836], [10.131, 1.4086, 11.1433], [10.1266, 4.1397, 11.1453], [9.4527, 0.0349, 13.3783], [6.4084, 3.9928, 13.4637], [6.3557, 1.3952, 13.4268], [5.1015, 1.3509, 15.7319], [10.2035, -1.2575, 15.7463], [7.4339, 2.8165, 15.9618], [17.9663, -2.7727, 11.1495], [10.1233, 6.9532, 11.1301], [10.1182, 9.7021, 11.1616], [9.4747, 5.5335, 13.3604], [16.9527, -1.3818, 13.5068], [16.8255, -3.9912, 13.4311], [15.4126, -4.2301, 15.7687], [10.181, 4.2351, 15.7683], [17.6223, -2.6586, 15.7556], [12.7328, -2.7814, 11.1819], [15.336, -4.145, 11.138], [15.3578, -1.4137, 11.1632], [14.7226, -5.56, 13.3675], [11.6279, -1.4961, 13.4484], [11.5739, -4.0971, 13.4793], [10.1193, -3.9755, 15.8428], [5.0627, 4.2052, 15.7729], [12.5725, -2.7758, 15.9282], [12.7599, 2.7824, 11.1668], [15.3725, 1.413, 11.1763], [15.3545, 4.1406, 11.1617], [14.7188, 0.0079, 13.4227], [11.6504, 4.0728, 13.4682], [11.6397, 1.5102, 13.4449], [10.2014, 1.3748, 15.7505], [15.2976, -1.342, 15.8068], [12.5828, 2.8265, 15.9424], [12.7698, 8.3407, 11.1693], [4.9064, -4.116, 11.1645], [4.8752, -1.3616, 11.2009], [14.7164, 5.5614, 13.3933], [11.6104, 9.7251, 13.4781], [11.6168, 7.1036, 13.4218], [10.1836, 6.8754, 15.7048], [15.2732, 4.2793, 15.8275], [12.341, 8.4756, 15.7659], [18.0158, 2.7625, 11.2502], [10.1078, -9.7085, 11.1881], [10.099, -6.9388, 11.166], [19.6327, -0.0326, 13.5072], [16.8908, 4.0476, 13.5428], [16.972, 1.3833, 13.6044], [15.2116, 1.373, 15.8711], [10.0136, 9.7209, 15.752], [17.4205, 2.7942, 16.033], [2.286, 0.0025, 11.2556], [3.6354, 2.8154, 13.7078], [7.4957, -5.549, 11.2418], [8.9483, -2.6971, 13.5287], [12.8525, 5.6311, 15.4635], [7.5327, -0.0031, 11.2643], [8.9473, 2.7915, 13.5489], [-1.0707, 2.8891, 17.3128], [7.5139, 5.5443, 11.3069], [8.9347, 8.2421, 13.5007], [12.924, -5.5824, 15.4375], [12.7514, -5.5609, 11.2874], [14.1494, -2.7942, 13.5563], [7.6676, -5.6209, 15.7523], [12.7817, 0.0027, 11.3018], [14.1691, 2.7932, 13.5444], [7.6353, 0.0154, 15.4785], [12.7659, 5.5661, 11.3006], [3.7218, -2.7946, 13.6101], [7.6331, 5.5732, 15.4203], [17.9735, -0.0104, 11.2339], [8.9862, -8.3124, 13.7923], [12.8514, 0.0158, 15.4648]]}}}, "across [11-1]": "The search found no route that advances without end."}, "in a cell of 80 sites, which isn't used": {"effective formation energy, eV": {"r²SCAN": 0.24, "PBEsol": 0.03, "RPBE": 0.06}, "migration barrier, eV": {"along [11-1]": {"r²SCAN": 4.44, "PBEsol": 4.25, "RPBE": 3.9}}}, "for reference, copper's vacancy on (111), calculated alike": {"migration barrier, eV": {"r²SCAN": 0.74, "PBEsol": 0.75, "RPBE": 0.63}, "activation energy, with its formation, eV": {"r²SCAN": 1.61, "PBEsol": 1.68, "RPBE": 1.35}}, "doubts": ["Some of these results are doubtful; see the notes after them."], "notes_on_the_results": {"doubts": ["From r²SCAN with 80 sites to r²SCAN with the 160 that are used, its barrier along [11-1] goes from 4.44 to 4.06 eV. That may come from the cell, or from a form or route that one search missed."]}, "run_times": ["r²SCAN relaxation of the crystal, and its stresses in each functional, in the DFT code (4 atoms): 100 s on 16 vCPUs (AMD EPYC).", "r²SCAN relaxation of the clean face in the DFT code (20 atoms): 13 s on 16 vCPUs (AMD EPYC 9755).", "r²SCAN relaxation, 10 runs (79 to 160 atoms): 10 to 16 s each on one H100.", "r²SCAN single point, with a search for lower electronic states, in the DFT code, 19 runs (79 to 160 atoms): 19 to 70 s each on one H100.", "PBEsol single point, with a search for lower electronic states, in the DFT code (80 atoms): 174 s on 16 vCPUs (Intel Xeon 6975P-C).", "RPBE single point, with a search for lower electronic states, in the DFT code, 2 runs (80 to 160 atoms): 223 to 457 s each on 16 vCPUs (Intel Xeon, Intel Xeon Platinum 8488C).", "r²SCAN vibrations in the DFT code (80 atoms): 975 s on 16 vCPUs (AMD EPYC).", "search for forms and paths on a learned potential, 3 runs (79 to 159 atoms): 615 to 1,672 s each on 16 vCPUs (AMD EPYC).", "r²SCAN single points on proposed structures in the DFT code (79 atoms): 11 s on one H100.", "r²SCAN climbing-image elastic band in the DFT code, 17 runs (79 to 159 atoms): 31 to 106 s each on one H100.", "r²SCAN relaxation (79 atoms): 94 s on 16 vCPUs (Intel Xeon).", "PBEsol single point, with a search for lower electronic states, in the DFT code, 19 runs (79 to 160 atoms): 15 to 48 s each on one H100.", "RPBE single point, with a search for lower electronic states, in the DFT code, 18 runs (79 to 159 atoms): 14 to 36 s each on one H100.", "r²SCAN vibrations, for some of the atoms, in the DFT code, 15 runs (79 to 159 atoms): 2,766 to 21,148 s each on 16 vCPUs (AMD EPYC, Intel Xeon, Intel Xeon 6975P-C).", "r²SCAN vibrations in the DFT code (160 atoms): 93 s on one H100.", "r²SCAN single points on proposed structures in the DFT code (159 atoms): 648 s on 16 vCPUs (Intel Xeon).", "r²SCAN single point, with a search for lower electronic states, in the DFT code (159 atoms): 616 s on 16 vCPUs (Intel Xeon).", "r²SCAN vibrations, for some of the atoms, in the DFT code, 6 runs (159 atoms): 180 to 189 s each on one H100."]}